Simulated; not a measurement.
{"fragment": "CH3C(C)CH", "formula": "C4H4", "covered_by": "CN*, 2 in the cell, or 2.0 a nm²", "face": "Ru(0001)", "about": "Part of a network of reactions for the thermal atomic layer deposition of Ru on itself. The slab was cut from the crystal at rev-vdW-DF2's lattice (a = 2.711, c = 4.276 Å), and is 6.4 Å thick, with its lowest 50% of atoms held. In rev-vdW-DF2's tests of this slab with Cl, CO and an adatom, a finer k-mesh than the energies' moved an energy of adsorption by up to 0.01 eV (0.5%), a wider cell (where the site was the same) by 0.01 eV (0.6%), and more held layers by 0.07 eV (3.3%), where the percentages are of those energies' mean size.", "method": "Plane-wave PAW DFT in our DFT code. rev-vdW-DF2 made the structures and vibrations, from starts that learned potentials proposed, and r²SCAN+rVV10, optB88-vdW and RPBE are single points on those structures. optB88-vdW is close kin to rev-vdW-DF2, so their agreement shows little. RPBE has no dispersion, so it binds large fragments too weakly, to the slab and to each other. A star marks what is adsorbed. Energies are electronic, with no zero-point energy unless they say so. PET-MAD ran with D3 dispersion. The slab is Ru64, with its lowest 32 atoms held, in a cell of 1.02 nm² by 25 Å, with a dipole correction. Its k-mesh is 2×2 shifted for structures and 3×3 shifted for energies, which are extrapolated from a Gaussian smearing of 0.2 eV. Each energy had a search for lower electronic states. rev-vdW-DF2's also tested for a magnet, and the other methods have spin only where it found one. In a bond or a structure the slab's atoms are marked (s) and the layer's (l), and z is from the slab's highest atom under the layer alone. Atoms count as bonded within 1.22 times the sum of their covalent radii plus 0.1 Å, and hollows of different stacking aren't told apart. Wavenumbers are with the slab held still, so by the reduced mass the stretch of a bond to one of its atoms is too low, by up to about half where that atom is much the lighter. The layer is held still too, so the stretch of a heavy atom's bond to one of its light atoms can be several times too low. The layer's copies are spectators, and whatever the equation names is added to them. Every structure has that same count, which stay whole on the slab but are arranged anew, and its energy is taken against the layer alone, as its own search arranged it, which needn't be the lowest way. What is added can squeeze the spectators into the rest of a small cell, which can cost more than on a wide face at this coverage. Only a metal atom that is added, bare or in a complex, may bond to spectators, and not if one of its ligands is their like. Any other bond to one counts as another species, and so as another step. Whether such a layer would form, or last at a process's temperature, isn't tested here.", "the_layer_alone_in_rev-vdW-DF2": {"copies_by_their_bonds": {"C to 3 Ru; N to 2 Ru": 2}}, "known_errors": ["Against 9 binding energies of H, O and small molecules on Ru, Rh and Ir, derived from measurements, the mean absolute error was 0.33 eV (29% of the mean size) in rev-vdW-DF2, 0.49 (43%) in r²SCAN+rVV10, 0.33 (29%) in optB88-vdW and 0.29 (25%) in RPBE. In rev-vdW-DF2, all of them were too strong. RPBE's error is mostly that of NH₃ and two alkanes, which it binds too weakly or not at all. In rev-vdW-DF2, 7 differences between them of over 0.2 eV (0.61 on average) were 25% off, and 100% had the right sign. So rev-vdW-DF2 missed our pass mark (0.2 eV and 25%, with differences under 50% off and 85% right in sign). Trends between faces are barely tested. No measured case had a halogen, a precursor or a large ligand, or was on Mo or a compound.", "That check is of clean faces. Among spectators only two values were checked, water's binding among O on Ru and CO's barrier to burning among O on Rh (with 0.44 of a layer, against the measured 0.5), and the mean absolute error was 0.18 eV (20% of the mean size) in rev-vdW-DF2, 0.33 (37%) in r²SCAN+rVV10, 0.18 (21%) in optB88-vdW and 0.27 (30%) in RPBE. These are too few for a pass.", "A lower arrangement may exist. A fragment that is no step's reactant has seldom had such a start.", "Of 161 random states and tops on covered faces, a search twice as long from another seed found one lower by over 0.1 eV for 29 (18%), by 1.12 eV at most, and only a higher one for 25. It found one for 1 of the 2 that had none.", "In 14 random cases with no spin in the narrower cells, VASP's r²SCAN+rVV10 gave the saddles' heights over their two ends within 0.008 eV of this program's on average (1.0% of their mean size), and 0.04 eV at worst."], "search": "The learned potential PET-MAD relaxed 56 starts, and then 32 changes to the lowest. Some were set aside, as it bonded to a spectator (1 start). Another learned potential relaxed the lowest again. DFT relaxed 5 of the proposed structures.", "reaction": "4 CH4(g) → CH3C(C)CH* + 6 H2(g)", "its_energy_eV": {"covered": {"rev-vdW-DF2": 2.91, "r²SCAN+rVV10": 3.25, "optB88-vdW": 3.02, "RPBE": 4.36, "range": "1.45 eV, 43% of their mean size (0.34 eV without RPBE)", "signs": "agree"}, "clean": {"rev-vdW-DF2": 2.9, "r²SCAN+rVV10": 3.21, "optB88-vdW": 3.02, "RPBE": 4.3}}, "rise_from_the_clean_face_eV": {"rev-vdW-DF2": 0.01, "r²SCAN+rVV10": 0.04, "optB88-vdW": 0.01, "RPBE": 0.06, "range": "0.05 eV, of values near zero (0.03 eV without RPBE)", "signs": "too near zero to tell"}, "in_rev-vdW-DF2": {"bonded": "C to 3 Ru; C to 1 Ru; C to 2 Ru", "bonded_on_the_clean_face": "C to 3 Ru; C to 1 Ru; C to 2 Ru", "bonds_to_the_slab_Å": {"C1–Ru(s)": [1.99, 2.01, 2.08], "C2–Ru(s)": [2.23], "C3–Ru(s)": [2.07, 2.22]}, "own_bonds_Å": {"C1–C2": 1.45, "C2–C3": 1.44, "C3–H4": 1.11, "C2–C5": 1.5, "C5–H6": 1.1, "C5–H7": 1.1, "C5–H8": 1.1}, "bader_charge_e": -0.72, "bader_charges_e": {"C1": -0.52, "C2": -0.04, "C3": -0.35, "H4": 0.05, "C5": 0.03, "H6": 0.03, "H7": 0.03, "H8": 0.03}, "work_function_eV": {"the_layer_alone": 5.67, "with_it": 5.12}, "wavenumbers_cm-1": "117 145 163 234 313 364 435 526 573 609 767 860 967 1002 1067 1213 1286 1350 1414 1423 2876 2935 3002 3028", "to_the_nearest_spectators_Å": ["H8–N(l) 3.05", "H4–N(l) 3.33"], "structure_Å": "C1 0.00 0.00 1.19; C2 -0.30 1.10 2.08; C3 -1.36 1.96 1.61; H4 -1.51 2.86 2.24; C5 0.53 1.41 3.29; H6 1.56 1.05 3.17; H7 0.09 0.89 4.17; H8 0.55 2.49 3.50; Ru(s) -1.37 -0.79 -0.02; Ru(s) 1.45 -0.75 0.02; Ru(s) 0.09 1.68 -0.04; Ru(s) -2.64 1.60 0.02; N(l) 2.75 3.81 1.84; N(l) -1.28 6.17 1.85"}, "run_times": ["a search for a fragment's layers with the learned potential PET-MAD (92 atoms): 2,597 s on 16 vCPUs (AMD EPYC).", "anneals by molecular dynamics, and relaxations with a learned potential, and not DFT (68 atoms): 94 s on one shared H100.", "relaxations with a learned potential, and not DFT, 2 runs (68 to 76 atoms): 1 s each on one shared H100.", "rev-vdW-DF2 relaxation of a slab in our DFT code, 9 runs (68 to 76 atoms): 43 to 124 s each on 16 vCPUs (AMD EPYC, Intel Xeon).", "rev-vdW-DF2 single point on a slab in our DFT code, with a search for lower electronic states, 4 runs (68 to 76 atoms): 57 to 282 s each on 16 vCPUs (AMD EPYC, Intel Xeon).", "a search for a fragment's poses with the learned potential PET-MAD (72 atoms): 163 s on 16 vCPUs (AMD EPYC).", "a search for a fragment's poses among spectators with the learned potential PET-MAD (76 atoms): 413 s on 16 vCPUs (Intel Xeon).", "r²SCAN+rVV10 single point on a slab in our DFT code, with a search for lower electronic states, 2 runs (68 to 76 atoms): 269 to 317 s each on 16 vCPUs (AMD EPYC, Intel Xeon).", "optB88-vdW single point on a slab in our DFT code, with a search for lower electronic states, 2 runs (68 to 76 atoms): 56 to 188 s each on 16 vCPUs (AMD EPYC, Intel Xeon).", "RPBE single point on a slab in our DFT code, with a search for lower electronic states, 2 runs (68 to 76 atoms): 46 to 76 s each on 16 vCPUs (AMD EPYC, Intel Xeon).", "rev-vdW-DF2 force constants of an adsorbate by finite differences in our DFT code, 2 runs (76 atoms): 533 to 952 s each on 16 vCPUs (Intel Xeon)."]}